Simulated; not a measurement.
{"formula": "Ti7W6O30", "space_group": "P1", "property": "band gap", "method": {"name": "HSE06, without phonons or spin–orbit coupling", "program": "dft", "known_error": "In our tests HSE06 and r²SCAN disagreed on which magnets are half-metals, as on Co₂MnSi and Co₂FeSi, and we have no test of one spin's gap against measurement."}, "notes": ["HSE06 exaggerates a metal's splitting of the spins, and can make a half-metal of one that really has no such gap, or no moments.", "The calculation keeps the crystal's symmetry, so it could miss a gap that needs orbitals or charges to order, or atoms to pair.", "Spin–orbit coupling, which is left out, can open a gap in a partly filled 4d or 5d shell.", "An atomic sphere holds only a third to three quarters of a 4d or 5d ion's spin.", "The remaining notes are on the crystal's structure and ground state.", "The magnetic orders were compared without spin–orbit coupling, which is strong on W, and can change which is lowest.", "r²SCAN+U can choose the wrong magnetic order, or give one to a crystal that really has none.", "With a U, an order of the d orbitals can distort a crystal far more than it really does."], "caution": "Some of these results are doubtful; see the notes after them.", "structure": {"cell": {"a": 5.133, "b": 8.924, "c": 23.068, "alpha": 90.03, "beta": 90.24, "gamma": 90.04}, "sites": [["Ti", "1a", 0, 0, 0], ["Ti", "1a", 0, 0.0005, 0.6801], ["Ti", "1a", 0.0003, 0.6697, 0.9692], ["Ti", "1a", 0.0084, 0.9928, 0.2695], ["Ti", "1a", 0.4969, 0.1686, 0.7055], ["Ti", "1a", 0.4981, 0.503, 0.8777], ["Ti", "1a", 0.4994, 0.1627, 0.2947], ["Ti", "1a", 0.5004, 0.1697, 0.9693], ["Ti", "1a", 0.4997, 0.4997, 0.6805], ["Ti", "1a", 0.5002, 0.5, 0.9999], ["Ti", "1a", 0.508, 0.4944, 0.27], ["Ti", "1a", 0.9963, 0.6699, 0.7059], ["Ti", "1a", 0.9984, 0.0031, 0.8778], ["Ti", "1a", 0.9995, 0.6616, 0.2951], ["W", "1a", 0.0003, 0.3306, 0.4876], ["W", "1a", 0.0034, 0.3301, 0.1891], ["W", "1a", 0.0035, 0.9991, 0.3958], ["W", "1a", 0.4966, 0.1638, 0.0985], ["W", "1a", 0.4971, 0.8353, 0.7917], ["W", "1a", 0.4996, 0.1647, 0.5786], ["W", "1a", 0.5, 0.8306, 0.4875], ["W", "1a", 0.501, 0.4965, 0.3966], ["W", "1a", 0.5041, 0.8299, 0.1888], ["W", "1a", 0.9972, 0.3349, 0.7915], ["W", "1a", 0.9968, 0.6623, 0.5793], ["W", "1a", 0.9971, 0.6634, 0.0984], ["O", "1a", 0.0783, 0.8257, 0.6418], ["O", "1a", 0.0916, 0.8223, 0.035], ["O", "1a", 0.0998, 0.1606, 0.4358], ["O", "1a", 0.1097, 0.1732, 0.8313], ["O", "1a", 0.1674, 0.4884, 0.2389], ["O", "1a", 0.1759, 0.8236, 0.2385], ["O", "1a", 0.1781, 0.1592, 0.2395], ["O", "1a", 0.1856, 0.5455, 0.0352], ["O", "1a", 0.1877, 0.4725, 0.8307], ["O", "1a", 0.1908, 0.5492, 0.6413], ["O", "1a", 0.1983, 0.8619, 0.8313], ["O", "1a", 0.2041, 0.4596, 0.4357], ["O", "1a", 0.2113, 0.8651, 0.4369], ["O", "1a", 0.2197, 0.1304, 0.6411], ["O", "1a", 0.2238, 0.1374, 0.0355], ["O", "1a", 0.2773, 0.0326, 0.9345], ["O", "1a", 0.2842, 0.0267, 0.3337], ["O", "1a", 0.2875, 0.7036, 0.5386], ["O", "1a", 0.3012, 0.2959, 0.5385], ["O", "1a", 0.303, 0.6945, 0.1364], ["O", "1a", 0.3045, 0.3034, 0.1374], ["O", "1a", 0.3126, 0.6133, 0.3333], ["O", "1a", 0.3136, 0.6261, 0.9339], ["O", "1a", 0.3152, 0.3348, 0.7349], ["O", "1a", 0.3369, 0.6774, 0.7353], ["O", "1a", 0.3378, 0.9949, 0.7351], ["O", "1a", 0.389, 0.001, 0.1366], ["O", "1a", 0.4018, 0.001, 0.5369], ["O", "1a", 0.4051, 0.3481, 0.934], ["O", "1a", 0.419, 0.3341, 0.3339], ["O", "1a", 0.5795, 0.3258, 0.6416], ["O", "1a", 0.5913, 0.3224, 0.0351], ["O", "1a", 0.5993, 0.6602, 0.4381], ["O", "1a", 0.6097, 0.6733, 0.8314], ["O", "1a", 0.6678, 0.9884, 0.2387], ["O", "1a", 0.6758, 0.3237, 0.239], ["O", "1a", 0.6782, 0.659, 0.2392], ["O", "1a", 0.6856, 0.0456, 0.0353], ["O", "1a", 0.6871, 0.9728, 0.831], ["O", "1a", 0.691, 0.048, 0.6416], ["O", "1a", 0.6988, 0.362, 0.8311], ["O", "1a", 0.6991, 0.3652, 0.4368], ["O", "1a", 0.7128, 0.9577, 0.4365], ["O", "1a", 0.7178, 0.6313, 0.6415], ["O", "1a", 0.7239, 0.6372, 0.0355], ["O", "1a", 0.7771, 0.5326, 0.9345], ["O", "1a", 0.7827, 0.5276, 0.3341], ["O", "1a", 0.7888, 0.796, 0.5383], ["O", "1a", 0.7963, 0.2019, 0.5394], ["O", "1a", 0.8022, 0.1948, 0.1366], ["O", "1a", 0.8054, 0.8034, 0.1372], ["O", "1a", 0.8122, 0.1119, 0.3336], ["O", "1a", 0.8138, 0.1263, 0.9341], ["O", "1a", 0.8149, 0.8349, 0.7353], ["O", "1a", 0.8372, 0.4949, 0.7348], ["O", "1a", 0.8377, 0.1776, 0.7351], ["O", "1a", 0.8892, 0.501, 0.1366], ["O", "1a", 0.9011, 0.5006, 0.5393], ["O", "1a", 0.9048, 0.8482, 0.9341], ["O", "1a", 0.9204, 0.8341, 0.3337]], "relaxed_in": "r²SCAN+U (U = 1.4 eV on Ti and 3 eV on W)", "starting_structure": "a calculated one from the Materials Project"}, "values": {"band_gap_eV": 0.0, "gap_of_one_spin_eV": 0.53, "sizes_of_the_largest_moments_within_atomic_spheres_μB": {"W": 0.77}}, "ground_state": {"method": "r²SCAN+U", "program": "dft", "energy_above_hull_meV_per_atom": 68, "band_gap_eV": 0.0, "band_gap_with_spin_orbit_eV": 0.0, "magnetic_order": "ferrimagnetic", "kind_of_order_is_decided_in_this_method": false}, "notes_on_the_results": {"notes": ["Those differ slightly, which adds to the error of any difference between the runs, and can by itself fail a check.", "It is a half-metal in HSE06: the minority spin has a gap of 0.53 eV, with the Fermi level about 0.4 eV above the gap's lower edge.", "In r²SCAN+U it isn't a half-metal.", "HSE06's run for the gap ends with other moments than the ground state's: the net moment per formula unit goes from 0.50 to 1.00 μB.", "The remaining notes are on the crystal's structure and ground state.", "The crystal's relaxation began in space group P3 with 43 atoms in the primitive cell, and didn't keep that symmetry.", "The magnetic order is undecided, since the lowest states are too close to rank with confidence.", "Against the structure on which the magnetic orders were first compared, the lowest one's relaxation shifts atoms by up to 0.09 Å.", "The magnetic order is in doubt, since the runs that ranked the orders may have filled the orbitals differently.", "The ground state's Fermi level lies about 1.0 eV above a gap of about 1.6 eV, with 8 electrons between them for every 86 atoms.", "The crystal comes out as a metal with its U, which suits insulators: a U favours moments, and an order of charges or orbitals that would open a gap can be missed."]}, "run_times": {"this_property": ["HSE06 single point with band energies (86 atoms, 6 k-points, bands at 3 k-points, spin-polarised): 5.9 h on 32 vCPUs (AMD EPYC).", "PBEsol+U single point, 4 runs (86 atoms, 6 k-points, spin-polarised): 37 to 85 s each on 16 vCPUs (AMD EPYC), summing to 3.4 min.", "PBEsol+U search for the lowest filling of the orbitals (86 atoms, 6 k-points, spin-polarised, light settings): 11 min on 16 vCPUs (AMD EPYC).", "HSE06 single point with band energies (86 atoms, 6 k-points, bands at 3 k-points, spin-polarised): 4.1 min on 32 vCPUs (AMD EPYC).", "Together these used 195 vCPU-hours."]}}